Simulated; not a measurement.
{"formula": "C17H18N2O3", "space_group": "P-1", "property": "refractive index and optical absorption", "method": {"name": "r²SCAN+rVV10 by independent particles, moved to HSE06's gap, without excitons, local fields, phonons or spin–orbit coupling", "program": "dft", "known_error": "In our tests on three crystals of molecules or rare-gas atoms the refractive index was 6 to 9% too high, partly because their relaxed cells are denser than the measured ones."}, "notes": ["Local fields, which are strong in a molecule or a molecular ion, would lower the index most along its bonds, and can halve the birefringence, though they hardly changed a carbonate's.", "The onsets rest on HSE06's gap, which is too narrow in such crystals, and leave out excitons, which lower a real edge and so take back much of that error, or reverse it. In our two tests, that gap lay 0.3 and 0.4 eV above the measured edge of absorption.", "Coordinates of k are in the reciprocal axes of the conventional cell.", "The remaining notes are on the crystal's structure and ground state.", "In a crystal of molecules, the gap in r²SCAN+rVV10 was typically 35 to 45% narrower than by G₀W₀ in our tests."], "values": {"refractive_index_at_long_wavelengths": 1.83, "electronic_permittivity": 3.36, "refractive_index_at_589_nm": 1.93, "refractive_index_at_589_nm_by_polarisation": {"at 36° from b": 1.61, "at 10° from a": 1.88, "at 34° from c": 2.24}, "birefringence_at_long_wavelengths": 0.474, "birefringence_at_589_nm": 0.625, "abbe_number": 9.8, "onset_of_direct_absorption_at_1_per_μm_eV": 3.32, "onset_above_band_gap_eV": 0.09, "onset_of_direct_absorption_at_10_per_μm_eV": 3.32, "direct_absorption_at_589_nm_per_μm": 0, "efficiency_of_an_ideal_solar_cell_0.5_μm_thick_by_direct_absorption_percent": 2.1}, "structure": {"cell": {"a": 5.539, "b": 10.16, "c": 12.695, "alpha": 86.78, "beta": 78.34, "gamma": 85.3}, "sites": [["C", "2i", 0.0127, 0.2044, 0.3425], ["C", "2i", 0.0089, 0.9899, 0.7734], ["C", "2i", 0.0831, 0.7146, 0.5723], ["C", "2i", 0.1029, 0.8897, 0.2841], ["C", "2i", 0.1245, 0.8924, 0.687], ["C", "2i", 0.1518, 0.5313, 0.2122], ["C", "2i", 0.1923, 0.0713, 0.1419], ["C", "2i", 0.192, 0.4621, 0.1193], ["C", "2i", 0.1958, 0.0386, 0.8334], ["C", "2i", 0.3243, 0.7254, 0.5149], ["C", "2i", 0.328, 0.5203, 0.2781], ["C", "2i", 0.3653, 0.902, 0.6282], ["C", "2i", 0.4081, 0.381, 0.0923], ["C", "2i", 0.4399, 0.6397, 0.4248], ["C", "2i", 0.4179, 0.6333, 0.8421], ["C", "2i", 0.4648, 0.8195, 0.5447], ["C", "2i", 0.4569, 0.5634, 0.7492], ["H", "2i", 0.0446, 0.1616, 0.6631], ["H", "2i", 0.0305, 0.3593, 0.4467], ["H", "2i", -0.016, 0.5948, 0.2342], ["H", "2i", 0.1122, 0.1551, 0.0994], ["H", "2i", 0.0576, 0.4714, 0.068], ["H", "2i", 0.0979, 0.6316, 0.3897], ["H", "2i", 0.1001, 0.1099, 0.8917], ["H", "2i", 0.1987, 0.2178, 0.2989], ["H", "2i", 0.205, 0.8215, 0.2245], ["H", "2i", 0.2276, 0.9188, 0.3338], ["H", "2i", 0.2752, -0.0019, 0.0831], ["H", "2i", 0.3402, 0.1049, 0.1762], ["H", "2i", 0.2775, 0.9573, 0.8776], ["H", "2i", 0.2535, 0.6989, 0.8643], ["H", "2i", 0.3437, 0.0893, 0.7808], ["H", "2i", 0.3225, 0.5732, 0.6981], ["H", "2i", 0.3475, 0.1717, 0.499], ["H", "2i", 0.4779, 0.9757, 0.6478], ["O", "2i", 0.3047, 0.3301, 0.9333], ["O", "2i", 0.3353, 0.3844, 0.6005], ["O", "2i", 0.3622, 0.7676, 0.0252], ["N", "2i", 0.2749, 0.5928, 0.3708], ["N", "2i", 0.453, 0.3097, 0.9936]], "relaxed_in": "r²SCAN+rVV10", "starting_structure": "a measured one from the Crystallography Open Database"}, "ground_state": {"method": "r²SCAN+rVV10", "program": "dft", "energy_above_hull_meV_per_atom": 229, "magnetic_order": "none"}, "notes_on_the_results": {"notes": ["Every transition is moved up by 0.75 eV, which makes the least direct gap 3.32 eV, as in HSE06. The band gap in HSE06 is 3.23 eV, and without phonons nothing is absorbed between the two.", "The transition across r²SCAN+rVV10's least direct gap, at the zone-boundary point k = (0.5, 0, 0.5), is allowed: its Kane energy 2|p|²/m is 1.29 eV, as a mean over polarisations.", "Some polarisation reaches 1 per μm at 3.32 eV, and at 3.97 eV all of them do, a spread of 0.66 eV. The first polarisation lies at 26° from c and the last at 46° from b, 78° apart.", "Up to 10 eV, the mean ε₂, smoothed by 0.1 eV, has peaks of 3.8 at 3.4 eV, 3.1 at 5.2 eV, 3.6 at 6.2 eV and 1.4 at 6.8 eV.", "The remaining notes are on the crystal's structure and ground state.", "Its volume ends 8% smaller than in the measured structure from which it began. The calculation leaves out thermal and zero-point expansion."]}, "run_times": {"this_property": ["HSE06 single point with band energies (80 atoms, 16 k-points, bands at 4 k-points): 50 s on 32 vCPUs (Intel Xeon).", "r²SCAN+rVV10 single point with independent-particle optics (80 atoms, 30 k-points, 293 bands, k·p interpolation between the k-points): 78 s on 16 vCPUs (Intel Xeon).", "r²SCAN+rVV10 single point with independent-particle optics (80 atoms, 30 k-points, 1 k-point for the optics, 108 empty bands): 77 s on 16 vCPUs (Intel Xeon).", "Together these used 68 vCPU-minutes."]}}